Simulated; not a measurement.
{"formula": "CsRbCo2Br8", "space_group": "P-1", "property": "electric field gradients and quadrupole couplings", "method": {"name": "r²SCAN+U+rVV10 (U = 2.3 eV on Co)", "program": "dft", "known_error": "In our tests on 74 crystals, none a known magnet or with a U, 83 quadrupole couplings lay typically 10% from the measured ones, but small ones can be far off, and in four salts with nearly degenerate d orbitals Fe's Mössbauer splittings were mostly 1.6 to 3 times too large."}, "notes": ["The gradients are for atoms at rest. Vzz is the tensor's principal value of largest size. A coupling is the size of eQVzz/h, for the isotope's tabulated quadrupole moment Q (Stone, IAEA, INDC(NDS)-0833, 2021). A site's number counts its element's sites in the structure's order.", "The gradients are those of the magnetic state, whose order, uneven filling of the orbitals or slight distortion can give a site a gradient or an asymmetry that the structure's symmetry forbids. Where it makes a site's atoms differ, the largest is given. An NQR line leaves out the hyperfine field of that order, which would split it.", "The remaining notes are on the crystal's structure and ground state.", "In our tests on five chlorides and bromides, the gap in r²SCAN with a U was up to 1.5 eV too narrow.", "r²SCAN+U+rVV10 can choose the wrong magnetic order, or give one to a crystal that really has none.", "With a U, an order of the d orbitals can distort a crystal far more than it really does."], "caution": "The crystal's structure or ground state is in some doubt; see the notes after the results.", "values": {"sites": {"Cs": {"Vzz_1e21_V_per_m2": -4.98, "asymmetry": 0.1, "isotope": "133Cs", "quadrupole_coupling_size_MHz": 0.413, "highest_NQR_line_MHz": 0.088}, "Rb": {"Vzz_1e21_V_per_m2": -1.01, "asymmetry": 0.17, "isotope": "87Rb", "quadrupole_coupling_size_MHz": 3.25, "highest_NQR_line_MHz": 1.63}, "Co": {"Vzz_1e21_V_per_m2": 15.6, "asymmetry": 0.13, "isotope": "59Co", "quadrupole_coupling_size_MHz": 158, "highest_NQR_line_MHz": 33.8}, "Br1": {"Vzz_1e21_V_per_m2": 25.3, "asymmetry": 0.27, "Vzz_axis": "towards a neighbouring Co", "isotope": "79Br", "quadrupole_coupling_size_MHz": 189, "highest_NQR_line_MHz": 95.5}, "Br2": {"Vzz_1e21_V_per_m2": 26.0, "asymmetry": 0.04, "Vzz_axis": "towards a neighbouring Co", "isotope": "79Br", "quadrupole_coupling_size_MHz": 194, "highest_NQR_line_MHz": 96.9}, "Br3": {"Vzz_1e21_V_per_m2": 23.6, "asymmetry": 0.16, "Vzz_axis": "towards a neighbouring Co", "isotope": "79Br", "quadrupole_coupling_size_MHz": 176, "highest_NQR_line_MHz": 88.3}, "Br4": {"Vzz_1e21_V_per_m2": 24.6, "asymmetry": 0.13, "Vzz_axis": "towards a neighbouring Co", "isotope": "79Br", "quadrupole_coupling_size_MHz": 183, "highest_NQR_line_MHz": 92.0}}}, "structure": {"cell": {"a": 6.92, "b": 7.172, "c": 10.463, "alpha": 90.52, "beta": 108.64, "gamma": 118.84}, "sites": [["Cs", "1a", 0, 0, 0], ["Rb", "1g", 0, 0.5, 0.5], ["Co", "2i", 0.472, 0.7434, 0.2228], ["Br", "2i", 0.1377, 0.9682, 0.6893], ["Br", "2i", 0.2704, 0.8563, 0.3126], ["Br", "2i", 0.3238, 0.6612, 0.9849], ["Br", "2i", 0.4516, 0.4347, 0.3031]], "relaxed_in": "r²SCAN+U+rVV10 (U = 2.3 eV on Co)", "starting_structure": "a calculated one from the Alexandria database"}, "ground_state": {"method": "r²SCAN+U+rVV10", "program": "dft", "energy_above_hull_meV_per_atom": 130, "magnetic_order": "antiferromagnetic"}, "notes_on_the_results": {"notes": ["By Löwdin's projections, Br1's p orbital along the axis of Vzz holds 1.68 electrons, and the two across it 1.89 each on average; Br2's p orbital along the axis of Vzz holds 1.67 electrons, and the two across it 1.89 each on average; Br4's p orbital along the axis of Vzz holds 1.69 electrons, and the two across it 1.89 each on average. These counts move charge from anions to cations, so they compare only between sites with like neighbours, and to about 0.03 electron. In our tests such counts followed large changes of a gradient, but not always those of about 10%.", "The remaining notes are on the crystal's structure and ground state.", "The crystal's relaxation began in space group R-3 with 12 atoms in the primitive cell, and didn't keep that symmetry.", "The electrons with a U may settle in several states, and this is the lowest that a search found in this cell."]}, "run_times": {"this_property": ["r²SCAN+U+rVV10 single point with electric field gradients (24 atoms, 54 k-points, spin-polarised): 2.2 min on 16 vCPUs (Intel Xeon).", "r²SCAN+U+rVV10 single point (24 atoms, 54 k-points, spin-polarised): 58 s on 16 vCPUs (AMD EPYC).", "Together these used 51 vCPU-minutes."]}}